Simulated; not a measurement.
{"material": "amorphous Ti₄₂N₃₆Zr₂₂", "nominal_atomic_percent": {"N": 36.0, "Ti": 42.0, "Zr": 22.0}, "how_its_cells_were_made": "The learned potential PET-MAD-S 1.6 cooled 6 melts of about 100 atoms (starting temperature 3200 to 3800 K) at 220 to 750 K/ps, with its pressure corrected to DFT's, to 45% of their starting temperature, and then to 300 K in a few ps. VASP, in r²SCAN at one k-point, without spin, then relaxed each glass's atoms and volume at 0 K. Springs keep nitrogen atoms from pairing while a cell is hot, so a real melt might lose that nitrogen as gas. So fast a quench leaves more disorder than a real glass has, and the composition may really crystallise or unmix.", "cell": "Number 1 of 4. One cell's values scatter about the glass's.", "atoms_in_the_cell": {"N": 36, "Ti": 42, "Zr": 22}, "structure": {"method": "A learned potential's quench, relaxed in r²SCAN by VASP.", "cubic_cell_side_angstrom": 11.134, "positions_angstrom": {"N": [[7.18, 1.91, 2.04], [0.14, 8.46, 1.33], [10.7, 10.08, 6.87], [8.91, 2.23, 7.09], [7.79, 7.74, 5.04], [10.76, 4.6, 5.24], [5.92, 10.9, 4.92], [3.94, 3.5, 5.65], [1.59, 8.38, 9.8], [1.13, 3.88, 1.91], [7.24, 9.46, 10.98], [6.71, 2.77, 5.23], [8.48, 7.71, 2.09], [2.85, 5.51, 4.32], [10.54, 7.47, 7.83], [4.78, 7.36, 6.0], [3.42, 9.77, 10.97], [5.41, 7.21, 2.5], [1.41, 2.51, 6.71], [5.43, 10.25, 1.79], [7.82, 10.87, 7.44], [2.36, 10.64, 2.32], [8.81, 4.76, 10.39], [3.24, 11.11, 5.38], [11.06, 2.31, 9.5], [0.14, 1.85, 3.89], [10.11, 10.47, 10.06], [5.34, 6.37, 9.7], [3.23, 1.99, 0.47], [8.75, 11.0, 3.9], [3.96, 4.46, 1.91], [8.09, 5.01, 4.33], [3.26, 0.74, 8.44], [6.06, 0.38, 9.41], [10.68, 7.79, 4.14], [3.06, 3.28, 9.26]], "Ti": [[10.35, 6.97, 2.35], [4.65, 1.92, 9.91], [3.61, 7.55, 10.3], [10.5, 5.62, 6.97], [7.92, 3.28, 0.58], [2.13, 5.49, 2.38], [6.69, 8.61, 1.62], [4.18, 4.95, 8.9], [6.11, 8.89, 5.26], [9.62, 6.58, 9.48], [1.82, 0.48, 4.07], [8.31, 6.09, 0.68], [11.06, 9.16, 8.83], [10.67, 2.4, 5.88], [3.86, 0.24, 1.12], [1.86, 1.6, 9.91], [7.94, 10.28, 9.29], [7.26, 1.71, 8.53], [5.05, 2.69, 1.67], [10.45, 11.01, 5.02], [9.38, 6.41, 4.9], [4.98, 7.88, 8.0], [8.79, 8.95, 3.76], [5.29, 9.87, 10.29], [5.75, 3.47, 6.84], [4.25, 10.28, 3.66], [6.99, 5.08, 9.29], [6.78, 0.02, 3.08], [1.01, 6.25, 4.7], [9.23, 1.41, 2.71], [7.17, 6.46, 3.26], [0.08, 8.4, 6.02], [4.22, 7.08, 4.07], [0.81, 7.09, 0.01], [6.86, 7.67, 10.02], [4.53, 4.45, 3.81], [3.31, 2.57, 7.38], [10.12, 1.15, 10.87], [2.86, 9.88, 8.96], [7.2, 3.39, 3.45], [3.69, 5.55, 6.29], [8.38, 3.84, 5.94]], "Zr": [[2.76, 4.07, 0.13], [6.65, 6.14, 6.12], [1.12, 3.93, 8.45], [1.89, 3.45, 4.81], [4.73, 1.69, 4.75], [7.76, 0.88, 5.67], [5.11, 11.07, 7.37], [3.85, 8.53, 1.63], [1.73, 6.98, 8.11], [1.18, 8.89, 3.17], [9.36, 3.47, 8.79], [5.38, 5.77, 0.82], [1.28, 9.98, 0.3], [9.34, 8.94, 0.35], [10.81, 4.21, 0.19], [8.55, 8.58, 7.14], [1.27, 1.78, 1.76], [6.93, 0.58, 0.37], [3.12, 8.89, 5.94], [10.29, 4.07, 3.21], [9.91, 0.54, 8.02], [1.58, 0.24, 6.89]]}}, "density": {"method": "The volume that VASP's r²SCAN gave after the learned potential's quench.", "known_error": "Against 31 measured amorphous metals it was 3% high on average, and its root-mean-square error in a change was 9%.", "g_per_cm3": 5.44}, "resistivity": {"method": "Calculated by the Kubo–Greenwood formula, in r²SCAN without spin, by our plane-wave PAW DFT code, at 500 eV on a shifted 3×3×3 mesh. The formula's delta function is broadened to a half-width of 0.1 eV at 1/e of its height. The conductivity is averaged over the axes. The structure is VASP's relaxed one, with no thermal motion, so the temperature enters only by the Fermi function. Spin–orbit coupling, localisation beyond the cell, and a real sample's impurities, voids and surfaces are left out.", "known_error": "It narrowly missed our bar on 93 measured amorphous metals with under 40% of Mn, Fe and Co. It was about 10% low on average, and the root-mean-square error of the logarithm was 26% (32% among films), against 53% for one constant. By a split made afterwards, the 71 that are based on transition metals give 21% against 28%, with 83% of clearly different pairs in the right order, where our bar is 85%. All ten that measure over 300 µΩ cm came out at 0.4 to 0.7 of that. Only one of the 93 held nitrogen, and none was a boride or phosphide of an early transition metal.", "at_300_k_microohm_cm": 270.0, "at_other_broadenings_microohm_cm": {"0.05 eV": 273.0, "0.2 eV": 245.0, "0.4 eV": 228.0}, "notes_on_the_results": {"cautions": ["The ten checked alloys that were calculated at over 200 µΩ cm came out at 0.5 to 1.4 of their measured values, and mostly too low."]}}, "density_of_states": {"method": "Our sums over the same levels, in r²SCAN without spin, by our plane-wave PAW DFT code, each broadened by exp(−x²/s²) with s = 0.15 eV, and counting both spins.", "known_error": "It wasn't checked against measurements. A measured Sommerfeld coefficient is larger than the bare one, by the electrons' coupling to vibrations and spins.", "at_the_fermi_level_per_ev_and_atom": 0.57}, "run_times": ["r²SCAN ground state and Kubo–Greenwood sums in our DFT code (100 atoms): 159 s on 16 vCPUs (AMD EPYC)."]}